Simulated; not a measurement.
{"fragment": "WOF4", "formula": "WOF4", "covered_by": "F*, 18 in the cell, or 14.5 a nm²", "face": "tetragonal WSi₂(112)", "about": "Part of a network of reactions for the thermal atomic layer deposition of WSi2 on itself. The slab was cut from the crystal at rev-vdW-DF2's lattice (a = 3.226, c = 7.858 Å), and is 8.4 Å thick, with its lowest 57% of atoms held and Si outermost. In rev-vdW-DF2 it had the lowest surface energy of 19 endings of 9 low-index faces that aren't polar, each in its smallest cell, at chemical potentials midway between those of the film's equilibria with its two neighbouring solids. In rev-vdW-DF2's tests of this slab with Cl, CO and an adatom, a finer k-mesh than the energies' moved an energy of adsorption by up to 0.005 eV (0.3%), a wider cell (where the site was the same) by 0.04 eV (2.4%), and more held layers by 0.09 eV (5.5%), where the percentages are of those energies' mean size. Its outer atoms shift off their symmetric places, in patterns that lie within 0.02 eV a cell of one another. The film is taken to be this form of the crystal, though it may grow in another, or be amorphous.", "method": "Plane-wave PAW DFT in our DFT code. rev-vdW-DF2 made the structures and vibrations, from starts that learned potentials proposed, and r²SCAN+rVV10, optB88-vdW and RPBE are single points on those structures. optB88-vdW is close kin to rev-vdW-DF2, so their agreement shows little. RPBE has no dispersion, so it binds large fragments too weakly, to the slab and to each other. A star marks what is adsorbed. Energies are electronic, with no zero-point energy unless they say so. PET-MAD ran with D3 dispersion. The slab is W24Si60, with its lowest 48 atoms held, in a cell of 1.24 nm² by 27.5 Å, with a dipole correction. Its k-mesh is 2×2 shifted for structures and 3×3 for energies, which are extrapolated from a Gaussian smearing of 0.2 eV. Each energy had a search for lower electronic states. rev-vdW-DF2's also tested for a magnet, and the other methods have spin only where it found one. In a bond or a structure the slab's atoms are marked (s) and the layer's (l), and z is from the slab's highest atom under the layer alone. Atoms count as bonded within 1.22 times the sum of their covalent radii plus 0.1 Å, and hollows of different stacking aren't told apart. Wavenumbers are with the slab held still, so by the reduced mass the stretch of a bond to one of its atoms is too low, by up to about half where that atom is much the lighter. The layer is held still too, so the stretch of a heavy atom's bond to one of its light atoms can be several times too low. The layer's copies are spectators, and whatever the equation names is added to them. Every structure has that same count, which stay whole on the slab but are arranged anew, and its energy is taken against the layer alone, as its own search arranged it, which needn't be the lowest way. What is added can squeeze the spectators into the rest of a small cell, which can cost more than on a wide face at this coverage. Only a metal atom that is added, bare or in a complex, may bond to spectators, and not if one of its ligands is their like. Any other bond to one counts as another species, and so as another step. Whether such a layer would form, or last at a process's temperature, isn't tested here.", "the_layer_alone_in_rev-vdW-DF2": {"copies_by_their_bonds": {"F to 1 Si": 12, "F to 1 Si and 1 W": 4, "F to 2 Si": 2}, "it_rebuilds_the_face": "It moves atoms of the slab by up to about 1.5 Å."}, "known_errors": ["Against 9 binding energies of H, O and small molecules on Ru, Rh and Ir, derived from measurements, the mean absolute error was 0.33 eV (29% of the mean size) in rev-vdW-DF2, 0.49 (43%) in r²SCAN+rVV10, 0.33 (29%) in optB88-vdW and 0.29 (25%) in RPBE. In rev-vdW-DF2, all of them were too strong. RPBE's error is mostly that of NH₃ and two alkanes, which it binds too weakly or not at all. In rev-vdW-DF2, 7 differences between them of over 0.2 eV (0.61 on average) were 25% off, and 100% had the right sign. So rev-vdW-DF2 missed our pass mark (0.2 eV and 25%, with differences under 50% off and 85% right in sign). Trends between faces are barely tested. No measured case had a halogen, a precursor or a large ligand, or was on Mo or a compound.", "In all 26 whole reactions that were checked against tabulated enthalpies (of metal halides, carbonyls and RuO₄), all four methods put the way from the gaseous precursor to the film too far uphill, by a mean 1.6 to 1.9 eV a molecule (47% to 57% of the mean size). Their spread doesn't show this error, and how it's shared among the steps is unknown.", "That check is of clean faces. Among spectators only two values were checked, water's binding among O on Ru and CO's barrier to burning among O on Rh (with 0.44 of a layer, against the measured 0.5), and the mean absolute error was 0.18 eV (20% of the mean size) in rev-vdW-DF2, 0.33 (37%) in r²SCAN+rVV10, 0.18 (21%) in optB88-vdW and 0.27 (30%) in RPBE. These are too few for a pass.", "A lower arrangement may exist. A fragment that is no step's reactant has seldom had such a start.", "Of 161 random states and tops on covered faces, a search twice as long from another seed found one lower by over 0.1 eV for 29 (18%), by 1.12 eV at most, and only a higher one for 25. It found one for 1 of the 2 that had none.", "In 14 random cases with no spin in the narrower cells, VASP's r²SCAN+rVV10 gave the saddles' heights over their two ends within 0.008 eV of this program's on average (1.0% of their mean size), and 0.04 eV at worst."], "search": "The learned potential PET-MAD relaxed 112 starts, and then 64 changes to the lowest. The starts brought the free molecule down onto the layer or into a hole in it, or took its poses from the clean face, so a lower form may lie behind a barrier. Some were set aside, as it bonded to a spectator (49 starts); one of the slab's atoms left its site (13 starts); a spectator rose out of contact with the slab (1 start); it broke up (1 start). Another learned potential relaxed the lowest again. DFT relaxed 5 of the proposed structures.", "reaction": "WOF4(g) → WOF4*", "its_energy_eV": {"covered": {"rev-vdW-DF2": -0.51, "r²SCAN+rVV10": -0.74, "optB88-vdW": -0.66, "RPBE": 0.16, "range": "0.90 eV, 174% of their mean size (0.23 eV without RPBE)", "signs": "differ, but only by RPBE's"}, "clean": {"rev-vdW-DF2": -0.56, "r²SCAN+rVV10": -0.63, "optB88-vdW": -0.69, "RPBE": -0.02}}, "rise_from_the_clean_face_eV": {"rev-vdW-DF2": 0.05, "r²SCAN+rVV10": -0.11, "optB88-vdW": 0.03, "RPBE": 0.18, "range": "0.29 eV, of values near zero (0.16 eV without RPBE)", "signs": "differ"}, "in_rev-vdW-DF2": {"bonded": "it lies clear of the slab", "bonded_on_the_clean_face": "W to 1 Si", "bonds_to_the_slab_Å": "none, and the nearest contact is 3.25 Å", "own_bonds_Å": {"W1–F2": 1.85, "W1–F3": 1.89, "W1–F4": 1.86, "W1–F5": 1.86, "W1–O6": 1.69}, "bader_charge_e": -0.01, "bader_charges_e": {"W1": 3.1, "F2": -0.58, "F3": -0.63, "F4": -0.58, "F5": -0.59, "O6": -0.74}, "work_function_eV": {"the_layer_alone": 6.47, "with_it": 6.4}, "wavenumbers_cm-1": "12 29 36 49 76 84 146 220 233 241 292 305 321 609 663 676 705 1039", "to_the_nearest_spectators_Å": ["F4–F(l) 2.68", "W1–F(l) 2.84", "F5–F(l) 2.87"], "structure_Å": "W1 0.00 0.00 3.20; F2 -1.42 -0.64 4.21; F3 0.91 0.17 1.56; F4 0.71 -1.71 3.29; F5 -1.16 1.31 2.57; O6 0.96 0.86 4.30; F(l) 0.50 -3.27 1.12; F(l) -1.60 -1.06 1.11; F(l) -3.41 0.58 0.94"}, "notes": ["WOF4* is bound differently on the clean face (W to 1 Si), so the two faces' values are of unlike states."], "doubts": ["Some of these results are doubtful; see the notes after them."], "notes_on_the_results": {"doubts": ["WOF4*, with the layer, moves an atom of the slab by about 1.49 Å, so it doesn't simply lie on the face as that was cut."]}, "run_times": ["a search for a fragment's layers with the learned potential PET-MAD (113 atoms): 4,293 s on 16 vCPUs (AMD EPYC).", "anneals by molecular dynamics, and relaxations with a learned potential, and not DFT (102 atoms): 101 s on one shared H100.", "relaxations with a learned potential, and not DFT, 2 runs (102 to 108 atoms): 1 to 2 s each on one shared H100.", "rev-vdW-DF2 relaxation of a slab in our DFT code, 10 runs (102 to 108 atoms): 71 to 512 s each on 16 vCPUs (AMD EPYC, Intel Xeon).", "rev-vdW-DF2 single point on a slab in our DFT code, with a search for lower electronic states, 4 runs (102 to 108 atoms): 28 to 785 s each on 16 vCPUs (AMD EPYC, Intel Xeon).", "a search for a fragment's poses with the learned potential PET-MAD (90 atoms): 1,081 s on 16 vCPUs (AMD EPYC).", "a search for a fragment's poses among spectators with the learned potential PET-MAD (108 atoms): 1,421 s on 16 vCPUs (AMD EPYC).", "r²SCAN+rVV10 single point on a slab in our DFT code, with a search for lower electronic states, 2 runs (102 to 108 atoms): 134 to 152 s each on 16 vCPUs (AMD EPYC).", "optB88-vdW single point on a slab in our DFT code, with a search for lower electronic states, 2 runs (102 to 108 atoms): 49 to 97 s each on 16 vCPUs (Intel Xeon).", "RPBE single point on a slab in our DFT code, with a search for lower electronic states, 2 runs (102 to 108 atoms): 51 to 96 s each on 16 vCPUs (Intel Xeon).", "rev-vdW-DF2 force constants of an adsorbate by finite differences in our DFT code (108 atoms): 1,190 s on 16 vCPUs (Intel Xeon)."]}